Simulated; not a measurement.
{"formula": "Cs2NaAlF6", "space_group": "R-3m", "property": "lattice thermal conductivity", "of": {"temperature_K": 600}, "method": {"name": "the phonons' Boltzmann equation with three-phonon, four-phonon and isotope scattering, and wave-like tunnelling between branches, on forces from r²SCAN", "program": "The DFT code, phono3py 4.13 and FourPhonon 1.3, with our own scripts for the force constants", "known_error": "In our tests near 300 K, some in PBEsol, crystals that were too anharmonic for this method or had imaginary modes came out at 0.3 to 4 times the measured value."}, "notes": ["An element's sites are numbered in the order in which the structure lists them.", "Wavevectors q are in the reciprocal axes of the conventional cell.", "The remaining notes are on the crystal's structure and ground state.", "The gap of a halide in r²SCAN is typically 25 to 35% too narrow, by our tests."], "caution": "Some of these results are doubtful; see the notes after them.", "values": {"conductivity_W_per_m_K": null}, "structure": {"cell": {"a": 6.168, "c": 29.746}, "sites": [["Cs", "6c", 0, 0, 0.128], ["Cs", "6c", 0, 0, 0.2808], ["Na", "6c", 0, 0, 0.402], ["Al", "3a", 0, 0, 0], ["Al", "3b", 0, 0, 0.5], ["F", "18h", 0.1368, 0.8632, 0.4635], ["F", "18h", 0.1411, 0.8589, 0.035]], "relaxed_in": "r²SCAN", "starting_structure": "a measured one from the Crystallography Open Database"}, "ground_state": {"method": "r²SCAN", "program": "dft", "energy_above_hull_meV_per_atom": 0, "magnetic_order": "none"}, "notes_on_the_results": {"notes": ["The conductivity isn't settled, since at 600 K the calculated widths of its phonons are on average 10.7% of their frequencies, and we trust this perturbation theory only up to 8%. Without four-phonon scattering, whose calculated rates are unsure once they are so high, the mean width would be 5.4%. The fitted force constants give no imaginary phonon.", "The solution itself came to 0.81 W/(m K), as a mean over directions. That and the figures below may be far off, and count as no values. In our tests, crystals that were too anharmonic mostly came out at 0.4 to 0.9 times their measured conductivities, but CuI at 4 times. The force constants were fitted to the forces in 70 randomly displaced supercells, with Born charges found by perturbation theory with r²SCAN.", "By direction, the solution came to 0.84 W/(m K) in the plane of a and b, and 0.76 along c.", "The heat capacity is 2.43 MJ/(m³ K). In displacements as large as classical thermal motion's, the cubic forces are 29% of the harmonic ones. The strongest bonds set that figure, which says little of a loosely held atom. Over all the modes, most of which carry little heat, the phonons' widths are on average 10.7% of their frequencies, and would be 5.4% without four-phonon scattering. Four-phonon collisions make 18% of the scattering of those that carry the heat.", "Half of the heat is carried by phonons below 36 cm⁻¹, and nine tenths below 90, in a spectrum that reaches 636 and whose widest gap runs from 415 to 519. Half is carried by free paths of over 13 nm, in modes that hold 0.43% of the heat capacity. Half is carried by phonons that are faster than 2.0 km/s, and half by those that live longer than 5.2 ps. These medians follow whichever modes still carry the heat, so more scattering can raise them.", "By frequency, in steps of 50 cm⁻¹ from zero, the shares of the heat are 76, 15, 3, 0, 1 and 0%, with 5% above 300. By branch, counted from the lowest at each wavevector, the first 6 carry 22, 29, 27, 3, 3 and 1%, and the other 54 together 15%.", "These are the 8 modes with the largest shares of the heat on this mesh of 441 wavevectors, each with its number of equivalent wavevectors, its frequency, speed and lifetime, and their joint share: branch 3 at q = (1/7, 0, 0), ×6, 35 cm⁻¹, 3.7 km/s, 8.1 ps, 7.8%; branch 3 at q = (1/7, 0, 1/3), ×6, 36 cm⁻¹, 3.5 km/s, 6.7 ps, 4.8%; branch 3 at q = (0, 1/7, 1/3), ×6, 38 cm⁻¹, 3.7 km/s, 5.3 ps, 4.3%; branch 3 at q = (0, 0, 1/3), ×2, 15 cm⁻¹, 4.1 km/s, 26 ps, 3.3%; branch 2 at q = (1/7, 0, 1/3), ×6, 22 cm⁻¹, 2.2 km/s, 9.8 ps, 2.9%; branch 2 at q = (1/7, 0, 0), ×6, 19 cm⁻¹, 2.1 km/s, 9.0 ps, 2.8%; branch 2 at q = (0, 1/7, 1/3), ×6, 21 cm⁻¹, 2.1 km/s, 10 ps, 2.7%; branch 1 at q = (1/7, 0, 0), ×6, 19 cm⁻¹, 2.0 km/s, 8.9 ps, 2.6%. The modes nearest Γ also stand for the longer waves that the mesh misses, so their shares, and those of the lowest frequencies, depend on the mesh. The four-phonon rates are sampled at random, so the lifetime and share of a mode that is scattered mostly that way can be far off.", "It would be 19% higher without four-phonon scattering, the same with one isotope of each element, and the same by relaxation times, which treat every collision as resisting the flow. Tunnelling between modes gives 33% of it, or 0.27 W/(m K), which is left out of the shares of the heat above. Our own correction for the longest sound waves, which phono3py's mesh samples poorly, gives 10% of the conductivity. In grains of 100 nm, whose walls scatter every phonon, it is 0.74 W/(m K), or 91% as much. That includes 0.27 W/(m K) of tunnelling, which was calculated again with the walls' scattering added to the modes' widths. Of the heat in those grains, tunnelling aside, half is carried below 37 cm⁻¹ and nine tenths below 109, and the lowest three branches carry 75%. With tunnelling, the conductivity within such a grain is 0.76 W/(m K) along a, 0.76 along b and 0.69 along c. Tunnelling isn't calculated again for the mean values without four-phonon scattering and with one isotope of each element, but is held at 0.27 W/(m K).", "By the fitted force constants, the lowest optical mode at Γ is 58 cm⁻¹, moving the atoms mostly perpendicular to c, with 78% of its kinetic energy on Cs (41% on Cs1 and 37% on Cs2) and 17% on F; and the lowest mode of the waves that double the cell, at q = (0, 0, 3/2), is 33 cm⁻¹, moving the atoms mostly perpendicular to c, with 71% of its kinetic energy on Cs (56% on Cs1 and 15% on Cs2) and 22% on F (19% on F1). Under 40 cm⁻¹ the fit can be off by tens of cm⁻¹, and can hide a weak instability. A mode can be low because its atoms are heavy, so these shares needn't show which atom is held most loosely.", "At 600 K its phonons are strongly damped. Heat then also shifts their frequencies, which is left out, and can change the value by a third or more.", "A separate calculation of its harmonic spectrum, by frozen waves, found no imaginary mode at its own wavevectors.", "The remaining notes are on the crystal's structure and ground state.", "Learned potentials relaxed some other structures of this formula and put them higher, and DFT didn't calculate them, so one may still be lower."]}, "run_times": {"this_property": ["Drawing of randomly displaced supercells: 2 s on 4 vCPUs (AMD EPYC).", "r²SCAN single point, 64 runs: from 7 s (100 atoms, 2 k-points) to 21 s (100 atoms, 6 k-points) on 16 vCPUs (AMD EPYC), summing to 14 min.", "r²SCAN single point, 10 runs: from 14 s (60 atoms, 2 k-points) to 26 s (80 atoms, 2 k-points) on 4 vCPUs (AMD EPYC), summing to 3.2 min.", "r²SCAN DFPT permittivity and Born charges with their ground state (20 atoms, 32 k-points, further k-points of its own for the field's response): 13 s on 16 vCPUs (AMD EPYC).", "phono3py and FourPhonon, phonon Boltzmann transport with three-phonon scattering and randomly sampled four-phonon processes, after a fit of force constants to given forces (20 atoms, 441 three-phonon q-points): 4.2 min on 16 vCPUs (AMD EPYC).", "Together these used 5.1 vCPU-hours."]}}